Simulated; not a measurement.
{"formula": "MnSbTe", "space_group": "P2_1/c", "property": "electric field gradients and quadrupole couplings", "method": {"name": "r²SCAN+rVV10", "program": "dft", "known_error": "In our tests on 74 crystals, none a known magnet or with a U, 83 quadrupole couplings lay typically 10% from the measured ones, but small ones can be far off, and in four salts with nearly degenerate d orbitals Fe's Mössbauer splittings were mostly 1.6 to 3 times too large."}, "notes": ["The gradients are for atoms at rest. Vzz is the tensor's principal value of largest size. A coupling is the size of eQVzz/h, for the isotope's tabulated quadrupole moment Q (Stone, IAEA, INDC(NDS)-0833, 2021).", "Spin–orbit coupling is left out, which can move the gradients at and beside Sb and Te. In our tests it moved some heavy elements' by next to nothing, and Bi's in Bi₂Se₃ by over half.", "The gradients are those of the magnetic state, whose order, uneven filling of the orbitals or slight distortion can give a site a gradient or an asymmetry that the structure's symmetry forbids. Where it makes a site's atoms differ, the largest is given. An NQR line leaves out the hyperfine field of that order, which would split it.", "The remaining notes are on the crystal's structure and ground state.", "r²SCAN+rVV10 can give a metal moments that are too large, or that the real one lacks, and can choose the wrong order.", "r²SCAN's large moments on Mn made several metals' volumes over 5% too large in our tests."], "caution": "Some of these results are doubtful; see the notes after them.", "structure": {"cell": {"a": 6.966, "b": 6.876, "c": 6.943, "beta": 106.64}, "sites": [["Mn", "4e", 0.2452, 0.0004, 0.2461], ["Sb", "4e", 0.359, 0.6323, 0.1435], ["Te", "4e", 0.1557, 0.12, 0.8427]], "relaxed_in": "r²SCAN+rVV10", "starting_structure": "a guess, made by putting other elements into another crystal's structure, and relaxing or resizing it with learned potentials"}, "values": {"sites": {"Mn": {"Vzz_1e21_V_per_m2": 0.8, "asymmetry": 0.43, "isotope": "55Mn", "quadrupole_coupling_size_MHz": 6.37, "highest_NQR_line_MHz": 1.85}, "Sb": {"Vzz_1e21_V_per_m2": 40.8, "asymmetry": 0.17, "Vzz_axis": "towards a neighbouring Te", "isotope": "121Sb", "quadrupole_coupling_size_MHz": 536, "highest_NQR_line_MHz": 160}, "Te": {"Vzz_1e21_V_per_m2": 28.2, "asymmetry": 0.26}}}, "ground_state": {"method": "r²SCAN+rVV10", "program": "dft", "energy_above_hull_meV_per_atom": 122, "magnetic_order": "ferromagnetic"}, "notes_on_the_results": {"notes": ["By Löwdin's projections, Sb's p orbital along the axis of Vzz holds 0.86 electrons, and the two across it 1.34 each on average. These counts move charge from anions to cations, so they compare only between sites with like neighbours, and to about 0.03 electron. In our tests such counts followed large changes of a gradient, but not always those of about 10%.", "At Mn and Te, a coarser mesh of k-points may change the gradient by up to a quarter, or by 0.04 × 10²¹ V/m² where it is small."]}, "run_times": {"this_property": ["r²SCAN+rVV10 single point with electric field gradients, 2 runs (12 atoms, spin-polarised): 57 s (280 k-points) and 2.1 min (576 k-points) on 16 vCPUs.", "r²SCAN+rVV10 single point (12 atoms, 300 k-points, spin-polarised): 77 s on 16 vCPUs (AMD EPYC).", "Together these used 69 vCPU-minutes."]}}